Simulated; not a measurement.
{"formula": "VAgAu4", "space_group": "Pmmm", "property": "altermagnetism and spin splitting", "method": {"name": "r²SCAN", "program": "dft", "known_error": "Its classing of a given order agreed with a second analysis for all 137 antiferromagnets in our tests, so it is as sure as the calculated order and structure."}, "notes": ["The values leave out spin–orbit coupling.", "The remaining notes are on the crystal's structure and ground state.", "r²SCAN can give a metal moments that are too large, or that the real one lacks, and can choose the wrong order."], "values": {"is_altermagnet": false, "largest_spin_moment_within_a_sphere_μB": 2.33}, "structure": {"cell": {"a": 3.06, "b": 3.779, "c": 8.878}, "sites": [["V", "1a", 0, 0, 0], ["Ag", "1h", 0.5, 0.5, 0.5], ["Au", "2q", 0, 0, 0.3299], ["Au", "2t", 0.5, 0.5, 0.1581]], "relaxed_in": "r²SCAN", "starting_structure": "a calculated one from the Alexandria database"}, "ground_state": {"method": "r²SCAN", "program": "dft", "energy_above_hull_meV_per_atom": 30, "magnetic_order": "antiferromagnetic"}, "notes_on_the_results": {"notes": ["In the calculated order, spins are opposed in all of the V–V pairs at 3.06 Å and in all at 3.78 Å. The real crystal's pattern can be another.", "It isn't an altermagnet, since a translation takes one spin's atoms to the other's, which makes the two spins' bands the same at every k-point. None of the orders that were searched is one."]}}